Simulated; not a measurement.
{"formula": "Al2SiO4F2", "space_group": "Pnma", "property": "orbital make-up of the electronic states", "method": {"name": "r²SCAN, with Löwdin's projections of the states", "program": "our DFT code", "known_error": "In our tests on 61 crystals, our DFT code and VASP agreed within 0.05 eV on a centre and 1 point on a share nine times in ten, but another choice of orbitals often changes a share by 10 to 60% of itself, and typically moves a centre by 0.1 eV, or by 0.3 for an early metal's d and 0.7 for a metal's p."}, "notes": ["Our DFT code projects the states on free atoms' orbitals, made orthogonal by Löwdin's method, and our own script averages over energy, so counts and shares are approximate.", "A shell's centre is the mean energy of the middle 80% of its filled states, over all its element's atoms, and its marks are the means around their 10% and 90% points. Its count includes its share of the bonds, so a formally empty shell has one too.", "What a shell has below the lowest energy that is counted, as in the 2s bands of N, O and F, is left out, so its count can be short.", "Energies are from the valence-band top, and states are counted down to −12 eV. A shell may have gaps between its marks, so its centre is a mean and needn't be a level. Weight in a distant band can pull a mark far out, and the centre too.", "The shares of the highest filled and the lowest empty state are means over any states that are degenerate with them. Those within 0.3 eV can differ, since a flatter band nearby can outweigh that state.", "The remaining notes are on the crystal's structure and ground state.", "The gap in r²SCAN is typically 20 to 30% too narrow, by our tests."], "caution": "Some of these results are doubtful; see the notes after them.", "values": {"filled_shells": {"Al 3p": {"electrons_per_atom": 0.6, "centre_eV": -4.55, "lower_mark_eV": -6.6, "upper_mark_eV": -2.1}, "Si 3p": {"electrons_per_atom": 0.9, "centre_eV": -4.42, "lower_mark_eV": -6.4, "upper_mark_eV": -2.1}, "O 2p": {"electrons_per_atom": 5.2, "centre_eV": -2.77, "lower_mark_eV": -6.2, "upper_mark_eV": -0.7}, "F 2p": {"electrons_per_atom": 5.7, "centre_eV": -3.96, "lower_mark_eV": -6.4, "upper_mark_eV": -1.9}}, "shares_within_0.3_eV_of_the_valence_band_top_percent": {"O 2p": 95, "F 2p": 3, "the rest": 1}, "shares_within_0.3_eV_of_the_conduction_band_bottom_percent": {"Al 3p": 4, "O 2p": 2, "Si 3p": 1, "the rest": 92}, "shares_of_the_highest_filled_state_percent": {"O 2p": 95, "F 2p": 3, "the rest": 1}, "shares_of_the_lowest_empty_state_percent": {"O 2p": 1, "the rest": 99}}, "structure": {"cell": {"a": 8.796, "b": 8.392, "c": 4.652}, "sites": [["Al", "8d", 0.1306, 0.0829, 0.0966], ["Si", "4c", 0.4402, 0.25, 0.8976], ["O", "4c", 0.0317, 0.25, 0.296], ["O", "4c", 0.2559, 0.25, 0.9578], ["O", "8d", 0.0108, 0.5922, 0.2107], ["F", "8d", 0.2476, 0.5569, 0.9023]], "relaxed_in": "r²SCAN", "starting_structure": "a measured one from the Crystallography Open Database"}, "ground_state": {"method": "r²SCAN", "program": "our DFT code", "energy_above_hull_meV_per_atom": 0, "magnetic_order": "none"}, "notes_on_the_results": {"notes": ["The rest of the states lies in shells that aren't named, such as most elements' outer s, or in no orbital, as between the atoms. At the conduction-band bottom it is so large that the named shells are a poor description."]}, "run_times": {"this_property": ["Our DFT code, r²SCAN single point with density of states (36 atoms, 54 k-points, 588-point k-mesh for the density of states): 35 s on 16 vCPUs (AMD EPYC)."]}}